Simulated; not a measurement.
{"formula": "C18H6S3", "space_group": "P2_1", "property": "refractive index and optical absorption", "method": {"name": "r²SCAN+rVV10 by independent particles, moved to HSE06's gap, without excitons, local fields, phonons or spin–orbit coupling", "program": "dft", "known_error": "In our tests on three crystals of molecules or rare-gas atoms the refractive index was 6 to 9% too high, partly because their relaxed cells are denser than the measured ones."}, "notes": ["Local fields, which are strong in a molecule or a molecular ion, would lower the index most along its bonds, and can halve the birefringence.", "The onsets rest on HSE06's gap, which is too narrow in such crystals, and leave out excitons, which lower a real edge and so take back much of that error, or reverse it. In our two tests, that gap lay 0.3 and 0.4 eV above the measured edge of absorption.", "The remaining notes are on the crystal's structure and ground state.", "In a crystal of molecules, the gap in r²SCAN+rVV10 was typically 35 to 45% narrower than by G₀W₀ in our tests."], "values": {"refractive_index_at_long_wavelengths": 2.19, "electronic_permittivity": 4.78, "refractive_index_at_589_nm": 2.35, "refractive_index_at_589_nm_by_polarisation": {"along b": 1.78, "at 11° from c": 2.58, "at 18° from a": 2.6}, "birefringence_at_long_wavelengths": 0.649, "birefringence_at_589_nm": 0.814, "abbe_number": 8.2, "onset_of_direct_absorption_at_1_per_μm_eV": 3.26, "onset_above_band_gap_eV": 0.01, "onset_of_direct_absorption_at_10_per_μm_eV": 3.42, "direct_absorption_at_589_nm_per_μm": 0, "efficiency_of_an_ideal_solar_cell_0.5_μm_thick_by_direct_absorption_percent": 2.5}, "structure": {"cell": {"a": 9.659, "b": 7.177, "c": 9.811, "beta": 119.04}, "sites": [["C", "2a", 0.0104, 0, 0.2918], ["C", "2a", 0.0125, 0.6269, 0.0957], ["C", "2a", 0.0314, 0.5274, 0.2255], ["C", "2a", 0.0671, 0.9567, 0.5951], ["C", "2a", 0.0871, 0.456, 0.5286], ["C", "2a", 0.0951, 0.9944, 0.7475], ["C", "2a", 0.1194, 0.4872, 0.6811], ["C", "2a", 0.1416, 0.1839, 0.0125], ["C", "2a", 0.1663, -0.0002, 0.4167], ["C", "2a", 0.1879, 0.5239, 0.3506], ["C", "2a", 0.1961, 0.9879, 0.5717], ["C", "2a", 0.2151, 0.491, 0.5015], ["C", "2a", 0.2465, 0.0604, 0.8483], ["C", "2a", 0.2691, 0.1524, 0.9839], ["C", "2a", 0.2975, 0.6181, 0.3226], ["C", "2a", 0.3524, 0.5523, 0.6317], ["C", "2a", 0.4426, 0.6663, 0.4526], ["C", "2a", 0.4693, 0.6343, 0.605], ["H", "2a", 0.0067, 0.5209, 0.8246], ["H", "2a", 0.1627, 0.2666, 0.1133], ["H", "2a", 0.2616, 0.0199, 0.3901], ["H", "2a", 0.382, 0.2163, 0.0617], ["H", "2a", 0.4214, 0.1867, 0.2997], ["H", "2a", 0.4684, 0.2429, 0.5613], ["S", "2a", 0.2024, 0.6976, 0.1262], ["S", "2a", 0.322, 0.5478, 0.7964], ["S", "2a", 0.3624, 0.0509, 0.7528]], "relaxed_in": "r²SCAN+rVV10", "starting_structure": "a measured one from the Crystallography Open Database"}, "ground_state": {"method": "r²SCAN+rVV10", "program": "dft", "energy_above_hull_meV_per_atom": 205, "magnetic_order": "none"}, "notes_on_the_results": {"notes": ["Every transition is moved up by 0.59 eV, which makes the least direct gap 3.25 eV, as in HSE06. That is also its band gap.", "The transition across r²SCAN+rVV10's least direct gap, at Γ, is weak: its Kane energy 2|p|²/m is 0.61 eV, as a mean over polarisations. The first transition at that point whose mean Kane energy is 1 eV or more lies 0.43 eV higher.", "Some polarisation reaches 1 per μm at 3.25 eV, and at 3.35 eV all of them do, a spread of 0.10 eV. The first polarisation lies at 18° from a and the last at 3° from c, 82° apart.", "Up to 10 eV, the mean ε₂, smoothed by 0.1 eV, has peaks of 15 at 3.7 eV, 6.1 at 4.9 eV, 3.6 at 6.2 eV and 3.0 at 9.0 eV."]}, "run_times": {"this_property": ["HSE06 single point with band energies (54 atoms, 20 k-points, bands at 6 k-points): 39 s on 32 vCPUs (AMD EPYC).", "r²SCAN+rVV10 single point with independent-particle optics (54 atoms, 36 k-points, 18-point k-mesh for the optics, 235 bands, k·p interpolation between the k-points): 48 s on 16 vCPUs (Intel Xeon).", "r²SCAN+rVV10 single point with independent-particle optics (54 atoms, 36 k-points, 1 k-point for the optics, 78 empty bands): 45 s on 16 vCPUs (Intel Xeon).", "Together these used 46 vCPU-minutes."]}}